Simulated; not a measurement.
{"formula": "Ra3HgGe2O8", "space_group": "P-3m1", "property": "refractive index and optical absorption", "method": {"name": "r²SCAN by independent particles, moved to HSE06's gap, without excitons, local fields, phonons or spin–orbit coupling", "program": "dft", "known_error": "In our tests on 54 crystals with direct gaps over 1.2 eV, it missed the refractive index measured below the gap by 3% on average, while Abbe numbers were about a quarter too high, and absorption near the edge was often only half the measured."}, "notes": ["If p, d or f levels of Hg form a band edge, spin–orbit coupling mixes them, which can brighten a weak or forbidden transition, though not one that parity forbids, and can shrink the spread between polarisations.", "The onsets share the error of HSE06's gap. In our tests on 31 oxides and halides of Zn, Cd, Ga, In, Ge, Sn or Sb, HSE06's gap was nearly always narrower than the measured one, by 0.55 eV on average.", "Coordinates of k are in the reciprocal axes of the conventional cell.", "The remaining notes are on the crystal's structure and ground state.", "Nearly all the compounds of Ra from which the hull is built are copies of like elements' compounds, so a missing competing phase is likelier than usual.", "The gap in r²SCAN is typically 20 to 30% too narrow, by our tests."], "structure": {"cell": {"a": 5.968, "c": 7.722}, "sites": [["Ra", "1a", 0, 0, 0], ["Ra", "2d", "1/3", "2/3", 0.3371], ["Hg", "1b", 0, 0, 0.5], ["Ge", "2d", "1/3", "2/3", 0.7853], ["O", "2d", "1/3", "2/3", 0.0081], ["O", "6i", 0.1745, 0.8255, 0.6979]], "relaxed_in": "r²SCAN", "starting_structure": "a guess, made by putting other elements into a known structure and scaling its cell"}, "values": {"refractive_index_at_long_wavelengths": 1.94, "electronic_permittivity": 3.76, "refractive_index_at_589_nm": 1.99, "refractive_index_at_589_nm_by_polarisation": {"across c": 1.96, "along c": 2.04}, "birefringence_at_long_wavelengths": 0.071, "birefringence_at_589_nm": 0.078, "abbe_number": 25, "onset_of_direct_absorption_at_1_per_μm_eV": 3.52, "onset_above_band_gap_eV": 0.28, "onset_of_direct_absorption_at_10_per_μm_eV": 4.15, "direct_absorption_at_589_nm_per_μm": 0, "efficiency_of_an_ideal_solar_cell_0.5_μm_thick_by_direct_absorption_percent": 1.0}, "ground_state": {"method": "r²SCAN", "program": "dft", "energy_above_hull_meV_per_atom": 46, "magnetic_order": "none"}, "notes_on_the_results": {"notes": ["Every transition is moved up by 0.98 eV, which makes the least direct gap 3.46 eV, as in HSE06. The band gap in HSE06 is 3.24 eV, and without phonons nothing is absorbed between the two.", "The transition across r²SCAN's least direct gap, at a point near k = (0.02, 0.01, 0.07), is weak: its Kane energy 2|p|²/m is 0.28 eV, as a mean over polarisations (0.42 across c and 0.00 along c). The first transition at that point whose mean Kane energy is 1 eV or more lies 0.31 eV higher.", "Some polarisation reaches 1 per μm at 3.48 eV, and at 3.84 eV all of them do, a spread of 0.36 eV. By axis, it is first reached at 3.48 eV across c and 3.84 eV along c.", "Up to 10 eV, the mean ε₂, smoothed by 0.1 eV, has peaks of 2.5 at 5.1 eV, 4.3 at 7.7 eV and 3.6 at 8.6 eV."]}, "run_times": {"this_property": ["HSE06 single point with band energies (14 atoms, 36 k-points, bands at 4 k-points): 28 s on 16 vCPUs (Intel Xeon).", "r²SCAN single point with independent-particle optics, 2 runs (14 atoms, 100 k-points): 28 s (1 k-point for the optics, 37 empty bands) and 25 min (64 empty bands, k·p interpolation between the k-points) on 4 vCPUs (Intel Xeon).", "Together these used 1.8 vCPU-hours."]}}